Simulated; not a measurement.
{"formula": "WS2", "space_group": "R3m", "property": "band gap's change with temperature", "method": {"name": "the non-adiabatic theory of Allen, Heine and Cardona, with r²SCAN's electrons and harmonic phonons from displaced atoms in a supercell", "program": "VASP 6.6.1, with our DFT code for the Born charges, the electronic permittivity and the expansion's effect on the gap; UPET 0.3.1 for the learned potentials; phonopy 4.13.0 to test the phonons; and our own scripts for the force constants, the longest polar waves, Fröhlich's estimate and the expansion", "known_error": "In our tests on tetrahedral group IV, III–V and II–VI semiconductors, 12 slopes near 300 K were typically 12% off measurement, mostly too gentle, and 15 zero-point shifts 40% off (most against the values in Miglio et al., arXiv:2011.12765), mostly too large in size, but other crystals may err far more: in LiH the method missed nearly all of the gap's measured fall from 0 to 300 K."}, "notes": ["Each shift, and each change of the cell, is from the static crystal, whose atoms are at rest. A band edge's shift is positive upward in energy. The edges' wave vectors are the ground state's, and a real or warm crystal may order its valleys otherwise. Excitons, spin–orbit coupling and the phonons' anharmonicity are left out.", "The thermal expansion is by the quasi-harmonic approximation to first order, in the learned potential PET-OMAD, on a structure that the potential relaxed and DFT didn't. Its strains are put on the cell that is given, and DFT gives their effect on the gap.", "That expansion may be far off, as the learned potential that gives it has no dispersion, which layers, chains and molecules need.", "The phonons were calculated in one supercell, of 81 atoms and with one wave vector for its electrons, and interpolated to a mesh of 36×36×36, with a correction for longer polar waves.", "With W, spin–orbit coupling can change an edge and its shift.", "The vibrations are calculated without rVV10, in the cell that was relaxed with it.", "In our tests on layered HfS₂ and MoSe₂, the gap's fall from 0 to 300 K at a fixed lattice was a fifth and a half of the measured one (PMC9502516 and PMC8978178), and the expansion made both misses larger.", "Fröhlich's binding, αħω, is what the field of the polar phonons alone would give a carrier at its band edge, and is only for comparison. Its mass is the square of the mean of √m over directions and over the edge's bands, a polar phonon's energy from the edge.", "A band edge's k is in the reciprocal vectors of the cell that is given.", "The remaining notes are on the crystal's structure and ground state.", "The gap in r²SCAN+rVV10 is typically 20 to 30% too narrow, by our tests.", "With spin–orbit coupling a gap in r²SCAN+rVV10 is usually too narrow, so it needn't be nearer the real one than the gap without."], "caution": "Some of these results are doubtful; see the notes after them.", "structure": {"cell": {"a": 3.172, "c": 18.713}, "sites": [["W", "3a", 0, 0, 0], ["S", "3a", 0, 0, 0.2499], ["S", "3a", 0, 0, 0.4168]], "relaxed_in": "r²SCAN+rVV10", "starting_structure": "a measured one from the Crystallography Open Database"}, "values": {"slope_at_300_K_meV_per_K": null, "zero_point_shift_meV": null, "shift_at_300_K_meV": null, "change_from_0_to_300_K_meV": null, "band_gap_at_300_K_in_r²SCAN+rVV10_eV": null, "by_vibrations_at_a_fixed_lattice": {"slope_at_300_K_meV_per_K": -0.19, "zero_point_shift_meV": -36, "shift_at_300_K_meV": -71}, "valence_edge_at_a_fixed_lattice": {"at": "the zone-boundary point k = (0, 0, 1.5)", "slope_at_300_K_meV_per_K": -0.01, "zero_point_shift_meV": 0, "shift_at_300_K_meV": -1}, "conduction_edge_at_a_fixed_lattice": {"at": "a point near k = (0.17, 0.17, 0)", "slope_at_300_K_meV_per_K": -0.2, "zero_point_shift_meV": -36, "shift_at_300_K_meV": -73}, "frohlich_coupling": {"hole": 0.0026, "electron": 0.0024}, "frohlich_binding_meV": {"hole": 0.1, "electron": 0.1}, "frohlich_mass_m_e": {"hole": 0.67, "electron": 0.59}, "mean_electronic_permittivity": 10.7, "mean_static_permittivity": 10.7, "mean_polar_phonon_meV": 47, "mean_phonon_meV": 35, "rms_displacement_along_one_axis_pm": {"S": {"0 K": 4.3, "300 K": 7.2}, "W": {"0 K": 2.7, "300 K": 6.1}}}, "measured": ["Measured: electronic permittivity 19 (3R, in the basal plane, 298 K, derived from reflectance at 0.83 um).", "Measured: electronic permittivity 6.8 (3R, along c, 77 K, derived from reflectance at 0.83 um, liquid-nitrogen temperature).", "Measured: electronic permittivity 6.8 (3R, along c, from reflectance at 0.83 um, at liquid-nitrogen temperature)."], "ground_state": {"method": "r²SCAN+rVV10", "program": "our DFT code", "energy_above_hull_meV_per_atom": 0, "band_gap_eV": 1.16, "band_gap_with_spin_orbit_eV": 1.03, "magnetic_order": "none"}, "notes_on_the_results": {"notes": ["The expansion changes the volume by +0.31% at 0 K and +0.59% at 300 K, by which temperature it has changed a by +0.20% and c by +0.18%.", "That would move the gap by +3 meV at 0 K and +7 meV at 300 K, with a slope of +0.017 meV/K.", "With that expansion the gap's shifts at 0 and 300 K would be −33 and −65 meV, with a slope of −0.171 meV/K. Those totals are too unsure to be among the values, and the shifts at a fixed lattice aren't those of a real crystal.", "Halving that mesh moves the shifts at 0 and 300 K by 0 and 0 meV, and the slope by 0.00 meV/K.", "A few long sound waves come out imaginary or next to zero from the interpolation, and the imaginary ones are left out.", "In VASP's runs for the vibrations, the gap between the wave vectors of the ground state's edges is 1.19 eV before any shift.", "The modes that slide and bend the layers are therefore rough, and so is the slope, which they feed."]}, "run_times": {"this_property": ["Our DFT code, r²SCAN single point (3 atoms, 338 k-points): 2 s on 4 vCPUs (AMD EPYC).", "Our DFT code, r²SCAN DFPT permittivity and Born charges with their ground state (3 atoms, 338 k-points, 2,704-point k-mesh for the field's response in a reduced basis): 98 s on 16 vCPUs (AMD EPYC).", "The learned potential PET-OMAD, relaxation, and quasi-harmonic phonons in supercells (3-atom unit cell): 30 s on 4 vCPUs (AMD EPYC).", "Our DFT code, r²SCAN+rVV10 single point, 4 runs (3 atoms, 722 k-points): 8 to 15 s each on 4 vCPUs (Intel Xeon), summing to 45 s.", "Our DFT code, r²SCAN+rVV10 single point with band energies, 8 runs (3 atoms, 196 k-points): from 4 s (bands at 1 k-point) to 7 s (bands at 62 k-points) on 4 vCPUs (Intel Xeon), summing to 45 s."]}}